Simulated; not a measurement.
{"formula": "Sr2CaPdPt8", "space_group": "R-3m", "property": "electric field gradients and quadrupole couplings", "method": {"name": "r²SCAN", "program": "our DFT code", "known_error": "These runs use's own PAW data, which differ from the ground state's."}, "notes": ["The gradients are for atoms at rest. Vzz is the tensor's principal value of largest size. A coupling is the size of eQVzz/h, for the isotope's tabulated quadrupole moment Q (Stone, IAEA, INDC(NDS)-0833, 2021). A site's number counts its element's sites in the structure's order.", "Spin–orbit coupling is left out, which can move the gradients at and beside Pt. In our tests it moved some heavy elements' by next to nothing, and Bi's in Bi₂Se₃ by over half."], "caution": "Some of these results are doubtful; see the notes after them.", "values": {"sites": {"Sr": {"Vzz_1e21_V_per_m2": null}, "Ca": {"Vzz_1e21_V_per_m2": 3.57, "asymmetry": 0.0, "isotope": "43Ca", "quadrupole_coupling_size_MHz": 3.52, "highest_NQR_line_MHz": 0.755}, "Pd": {"Vzz_1e21_V_per_m2": -10.7, "asymmetry": 0.0, "isotope": "105Pd", "quadrupole_coupling_size_MHz": 170, "highest_NQR_line_MHz": 51.0}, "Pt1": {"Vzz_1e21_V_per_m2": -8.97, "asymmetry": 0.0, "Vzz_axis": "along c"}, "Pt2": {"Vzz_1e21_V_per_m2": -18.4, "asymmetry": 0.49, "Vzz_axis": "at 42° to its shortest bond (to Pt)"}}}, "structure": {"cell": {"a": 5.437, "c": 26.782}, "sites": [["Sr", "6c", 0, 0, 0.1403], ["Ca", "3a", 0, 0, 0], ["Pd", "3b", 0, 0, 0.5], ["Pt", "6c", 0, 0, 0.3325], ["Pt", "18h", 0.1658, 0.8342, 0.2515]], "relaxed_in": "r²SCAN", "starting_structure": "a calculated one from the Open Quantum Materials Database"}, "ground_state": {"method": "r²SCAN", "program": "our DFT code", "energy_above_hull_meV_per_atom": 71, "magnetic_order": "none"}, "notes_on_the_results": {"notes": ["In 10²¹ V/m², Vzz comes out as −0.21 (asymmetry 0.00) at Sr. That isn't given as a value, since it changes much with the k-points.", "At Pt1, a coarser mesh of k-points changes the gradient by 6%.", "By Löwdin's projections in our DFT code, Pt1's d orbitals hold 9.05 electrons, and dxy + dx²−y² − (dxz + dyz)/2 − dz² is +0.28, with z along the axis of Vzz; Pt2's d orbitals hold 8.99 electrons, and dxy + dx²−y² − (dxz + dyz)/2 − dz² is +0.20, with z along the axis of Vzz. These counts move charge from anions to cations, so they compare only between sites with like neighbours, and to about 0.03 electron. A positive imbalance makes Vzz more positive, but uneven p orbitals, which aren't counted, often outweigh it.", "The gradient at Pd, Pt1 and Pt2 is what is left of large parts that cancel. In our repeats of gradients over 0.3 × 10²¹ V/m² that passed our other checks, our DFT code's and VASP's sizes differed by over a quarter at 3 of 36 sites of Pd.", "At Ca and Pd, a coarser mesh of k-points may change the gradient by up to a quarter, or by 0.04 × 10²¹ V/m² where it is small.", "We haven't compared a gradient at Pt1 and Pt2 with measurement, so the known error doesn't cover it."]}, "run_times": {"this_property": ["Our DFT code, r²SCAN single point with electric field gradients (12 atoms, 864 k-points): 68 s on 4 vCPUs (Intel Xeon).", "Our DFT code, r²SCAN single point with electric field gradients on a coarser k-mesh as a check (12 atoms, 500 k-points): 99 s on 4 vCPUs (Intel Xeon).", "Our DFT code, r²SCAN single point (12 atoms, 500 k-points): 89 s on 4 vCPUs (Intel Xeon).", "Together these used 17 vCPU-minutes."]}}